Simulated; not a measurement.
{"formula": "InGeAsS", "space_group": "P3m1", "property": "electronic permittivity and Born charges", "method": {"name": "HSE06 perturbation theory, with the ions held, on the structure from r²SCAN+rVV10", "program": "dft", "known_error": "In our tests of HSE06 on 19 crystals without moments, the electronic permittivity was typically 2% from the measured one, and at worst 35% too low."}, "notes": ["The indices and the reflectance, at normal incidence, hold well below the gap and above the vibrations, and the polarisability is by Clausius and Mossotti's relation. A single permittivity is a mean over directions, and the single index and the reflectance follow from the mean electronic permittivity. The principal indices are listed lowest first, and the birefringence is their spread.", "Tensors have x along a and y in the plane of a and b, and a Born tensor is that of the atom at its site's listed position, with a row for each direction of the field.", "The structure's stability wasn't tested in HSE06."], "caution": "Some of these results are doubtful; see the notes after them.", "values": {"electronic_permittivity": 8.71, "refractive_index": 2.95, "principal_refractive_indices": [2.692, 3.073, 3.073], "birefringence": 0.381, "reflectance_below_the_gap": 0.244, "electronic_polarisability_Å3_per_formula_unit": 17.3, "electronic_permittivity_tensor": [[9.44, 0, 0], [0, 9.44, 0], [0, 0, 7.25]], "born_charges_e": [{"site": "In", "mean": 2.23, "tensor": [[2.58, 0, 0], [0, 2.58, 0], [0, 0, 1.54]]}, {"site": "Ge", "mean": 0.92, "tensor": [[1.21, 0, 0], [0, 1.21, 0], [0, 0, 0.33]]}, {"site": "As", "mean": -0.92, "tensor": [[-1.22, 0, 0], [0, -1.22, 0], [0, 0, -0.31]]}, {"site": "S", "mean": -2.23, "tensor": [[-2.57, 0, 0], [0, -2.57, 0], [0, 0, -1.56]]}]}, "structure": {"cell": {"a": 3.823, "c": 7.975}, "sites": [["In", "1a", 0, 0, 0], ["Ge", "1a", 0, 0, 0.329], ["As", "1b", "1/3", "2/3", 0.468], ["S", "1c", "2/3", "1/3", 0.8502]], "relaxed_in": "r²SCAN+rVV10", "starting_structure": "a calculated one from the Alexandria database"}, "ground_state": {"method": "r²SCAN+rVV10", "program": "dft", "energy_above_hull_meV_per_atom": 56, "magnetic_order": "none"}, "notes_on_the_results": {"notes": ["Those differ slightly, which adds to the error of any difference between the runs, and can by itself fail a check.", "The field's first k-mesh was too coarse, so HSE06's response is from a finer one.", "Where the gap without exact exchange is narrow or closed, as it is here, HSE06's electronic permittivity can be far off.", "The remaining notes are on the crystal's structure and ground state.", "At its size, the gap in r²SCAN+rVV10 is typically 20 to 40% too narrow, by our tests, and can be under half the real one."]}, "run_times": {"this_property": ["HSE06 single point (4 atoms, 108 k-points): 16 s on 16 vCPUs (Intel Xeon).", "HSE06 DFPT permittivity and Born charges with their ground state (4 atoms, 108 k-points): 3.5 min on 16 vCPUs (Intel Xeon).", "r²SCAN DFPT permittivity and Born charges with their ground state (4 atoms, 108 k-points): 77 s on 4 vCPUs (Intel Xeon).", "r²SCAN DFPT permittivity and Born charges with their ground state (4 atoms, 243 k-points, 486-point k-mesh for the density and further k-points of its own for the field's response): 93 s on 4 vCPUs (AMD EPYC).", "HSE06 DFPT permittivity and Born charges with their ground state (4 atoms, 405 k-points, further k-points of its own for the field's response): 2.4 min on 32 vCPUs (Intel Xeon).", "Together these used 2.5 vCPU-hours."]}}